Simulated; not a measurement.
{"material": "amorphous Si₆₈Al₂₁B₁₁ oxide", "nominal_atomic_percent": {"Al": 7.39, "B": 3.87, "O": 64.79, "Si": 23.94}, "how_its_cells_were_made": "The learned potential PET-MAD-S 1.6 cooled 6 melts of about 100 atoms (starting temperature 3900 to 4500 K) at 110 to 120 K/ps, with its pressure corrected to DFT's, to 45% of their starting temperature, and then to 300 K in a few ps. VASP, in r²SCAN+rVV10 without spin, then relaxed each glass's atoms and volume at 0 K. Springs kept the hot anions from pairing. So fast a quench leaves more disorder than a real glass has, and the composition may really crystallise or unmix.", "cell": "Number 1 of 6. One cell's values scatter about the glass's.", "atoms_in_the_cell": {"Al": 8, "B": 4, "O": 66, "Si": 24}, "structure": {"method": "A learned potential's quench, last relaxed in r²SCAN+rVV10 by our DFT code.", "cubic_cell_side_angstrom": 11.187, "positions_angstrom": {"Al": [[6.06, 9.31, 5.18], [0.79, 4.97, 8.11], [3.23, 0.97, 9.66], [7.49, 3.09, 8.54], [3.44, 6.43, 9.91], [1.72, 11.03, 4.66], [9.73, 4.82, 10.05], [7.39, 4.33, 0.19]], "B": [[10.12, 9.2, 10.15], [2.61, 9.27, 0.32], [6.0, 3.11, 4.98], [5.04, 4.54, 1.86]], "O": [[2.24, 10.2, 3.24], [3.72, 1.15, 0.39], [6.27, 8.71, 3.58], [4.86, 8.73, 6.3], [8.43, 0.9, 0.75], [2.39, 3.36, 11.12], [9.99, 7.0, 1.39], [0.12, 7.67, 6.9], [4.9, 2.43, 4.57], [1.13, 5.11, 6.5], [0.99, 9.74, 5.54], [0.62, 1.1, 4.21], [1.78, 5.37, 1.87], [8.66, 0.45, 5.87], [5.94, 4.45, 5.25], [0.12, 8.56, 3.11], [7.38, 7.52, 1.39], [0.41, 3.62, 3.45], [7.65, 0.85, 3.27], [3.41, 6.82, 0.37], [11.14, 4.65, 11.07], [3.98, 10.69, 9.04], [10.57, 5.9, 8.7], [1.94, 5.56, 9.49], [6.47, 3.39, 10.07], [8.85, 3.44, 0.43], [2.5, 8.87, 10.21], [3.72, 5.11, 6.56], [5.97, 0.04, 5.04], [2.0, 2.02, 2.17], [4.57, 5.14, 9.64], [3.28, 0.43, 5.29], [4.08, 2.42, 9.18], [10.46, 10.49, 10.33], [7.74, 1.49, 8.05], [6.52, 8.58, 8.38], [4.08, 7.79, 8.69], [10.39, 0.8, 8.09], [6.32, 4.58, 1.47], [7.54, 9.06, 5.99], [10.51, 1.85, 1.97], [1.52, 0.68, 9.58], [8.38, 5.84, 10.84], [2.16, 9.22, 7.7], [4.42, 5.62, 2.42], [10.51, 1.81, 10.53], [1.49, 9.1, 1.03], [2.68, 7.63, 2.81], [6.11, 11.1, 1.14], [4.41, 0.5, 2.87], [9.03, 8.57, 10.74], [8.6, 10.19, 8.1], [5.87, 6.39, 7.14], [11.01, 6.07, 3.64], [3.79, 9.83, 0.81], [2.42, 7.35, 5.87], [2.34, 5.23, 4.28], [7.17, 2.46, 5.23], [8.22, 9.81, 2.16], [0.84, 3.46, 8.93], [4.33, 3.35, 1.69], [5.83, 3.82, 7.75], [10.88, 8.44, 9.3], [8.82, 7.71, 3.59], [8.83, 7.58, 7.8], [8.82, 4.02, 8.85]], "Si": [[7.49, 0.91, 4.86], [4.52, 11.16, 1.36], [1.27, 4.18, 10.32], [3.09, 6.38, 1.87], [5.32, 4.98, 6.63], [7.59, 0.06, 1.82], [3.07, 2.55, 1.14], [5.34, 7.86, 7.56], [1.63, 8.88, 2.64], [1.42, 8.53, 6.44], [9.6, 2.02, 0.65], [7.61, 8.42, 2.75], [10.28, 7.34, 2.96], [1.05, 5.07, 3.3], [10.37, 7.42, 8.16], [8.69, 7.27, 0.46], [0.56, 2.1, 2.98], [8.88, 0.49, 7.52], [3.21, 9.31, 8.86], [11.09, 0.63, 9.58], [4.53, 0.84, 4.44], [2.41, 5.73, 5.79], [5.03, 3.68, 9.28], [7.89, 8.87, 7.53]]}}, "density": {"method": "The volume that VASP's r²SCAN+rVV10 gave after the learned potential's quench.", "known_error": "It was 4% from the measured density (root mean square) in 45 oxide glasses and dense films.", "g_per_cm3": 2.36}, "thermal_conductivity": {"method": "Calculated by the harmonic theory of Allen and Feldman, in r²SCAN+rVV10 without spin, by our plane-wave PAW DFT code. That relaxed the cell's atoms again at its volume, to 0.003 eV/Å, and found its force constants by perturbation theory, at 500 eV and Γ. They were interpolated to 4×4×4 wavevectors, with the long-ranged forces of the Born charges. A mode's diffusivity sums its couplings to the others by the heat flux, and we gave that sum's delta function a Gaussian's standard deviation of 1.5 meV, which is four spacings of the lower half of the modes. The modes have Bose–Einstein statistics, and the structure is frozen at every temperature. Anharmonicity, the long free paths of sound waves, any electrons' heat and a film's interfaces are left out.", "known_error": "It usually reads low, and it failed its check on films. For about 55 bulk oxide glasses at room temperature, it gave a median 0.8 of the measured value, and 0.65 to 1.1 for eight in ten. About a quarter of those were measured as diffusivities, which we multiplied by our own heat capacities. For 19 oxide and nitride films the median was 0.8 too, but that range was 0.5 to 1.6, and it predicted the changes between one laboratory's films no better than assuming none. In–Zn and In–Ga–Zn oxides read 0.45 to 0.75, and no oxide of Hf or Zr could be checked. Other temperatures are nearly unchecked, and the cold values can be much lower still, as Si₃N₄'s was at 100 K.", "at_300_k_w_per_m_k": 0.862, "along_x_y_and_z_at_300_k_w_per_m_k": [0.905, 0.949, 0.731], "by_temperature_w_per_m_k": {"100 K": 0.416, "150 K": 0.584, "200 K": 0.705, "250 K": 0.794, "300 K": 0.862, "400 K": 0.954, "500 K": 1.01, "600 K": 1.05}}, "dielectric_response": {"method": "Perturbation theory in r²SCAN+rVV10 by our DFT code, on a shifted 2×2×2 mesh, with the ions' part from the harmonic modes at Γ. One soft mode can dominate that part in a cell.", "known_error": "These weren't themselves checked against measurements. In 356 oxide cells both constants were a median 2% above those of a method in VASP, whose static constant erred by about 25% against measured oxides. That one was 1.6 to 1.8 times too high for five of nine films with much La or Zr, and only 0.4 to 0.6 of the four highest measured constants, those of Nb₂O₅, SrTa₂O₆, LaLuO₃ and a bismuth borate.", "electronic_dielectric_constant": 2.27, "static_dielectric_constant": 4.87, "mean_born_charges_e": {"Al": 2.69, "B": 2.25, "O": -1.62, "Si": 3.18}}, "run_times": ["r²SCAN+rVV10 relaxation, perturbation theory with a field and Allen–Feldman sums in our DFT code (102 atoms): 456 s on 16 vCPUs (AMD EPYC)."]}